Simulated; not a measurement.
{"formula": "C3H9Br2N", "space_group": "P2_1/c", "property": "relaxed structure and formation energy", "method": {"name": "r²SCAN+rVV10", "program": "dft", "known_error": "On molecular and organic crystals with hydrogen in our tests, none with a Hubbard U, it put 14 formation energies 0.1 eV per atom below their measured enthalpies, and made volumes 5% too small, on average. Its competing phases and elements may have used any of our builds. Put on one zero, their energies agreed within 0.13 meV per atom in nine of ten, but about one magnetic run in fifty ended in another state."}, "notes": ["DFT took every step of the relaxation. No distortion of lower symmetry was looked for, except any that an order of spins or orbitals brings, so the crystal may be unstable against one.", "The hull is built from a list of measured and predicted phases of these elements, in the same method. Most of those were relaxed by a learned potential and then loosely by DFT, which in a few left the potential's cell as it was.", "The formation energy leaves out zero-point energy, which matters with so much hydrogen, and in our tests those of compounds rich in N–H bonds lay 0.06 to 0.19 eV per atom below their measured enthalpies.", "The cohesive energy is relative to free atoms, and not to free molecules.", "An organic compound can lie far above the hull and still keep, since its bonds change only over high barriers.", "The groups are judged by their atoms' distances, and leave out bonds to metals.", "A label such as C1 counts that element's sites, in the structure's order.", "The formation energy is relative to graphite, H₂ molecules, N₂ molecules and solid Br₂.", "Our list of phases has no other structure of this formula, so none was compared.", "In a crystal of molecules, the gap in r²SCAN+rVV10 was typically 35 to 45% narrower than by G₀W₀ in our tests."], "caution": "Some of these results are doubtful; see the notes after them.", "values": {"formation_energy_eV_per_atom": -0.269, "energy_above_hull_meV_per_atom": 92, "cohesive_energy_eV_per_atom": 3.73, "band_gap_eV": 4.8, "gap_is_direct": true, "least_direct_gap_eV": 4.8, "density_g_per_cm3": 2.21, "volume_Å3_per_atom": 10.99, "magnetic_order": "none", "covalent_groups_of_non_metals_per_formula_unit": {"C3H9BrN": 1}, "dimensions_of_bonding": 0, "is_polar": false, "nearest_neighbours_Å": {"H–N": 1.04, "C–H": 1.09, "C–Br": 1.97, "H–Br": 2.22}, "neighbours": {"C1": "2 H at 1.09 Å (108° apart), 1 N at 1.49 Å and 1 C at 1.50 Å (N–C–C 112°)", "C2": "3 H at 1.09 Å and 1 N at 1.48 Å", "C3": "2 H at 1.09 Å (111° apart), 1 C at 1.50 Å and 1 Br at 1.97 Å (C–C–Br 111°)", "H1, H2, H3, H4, H5, H6 and H7": "1 C at 1.09 Å", "H8": "1 N at 1.04 Å, facing 1 Br at 2.34 Å (N–H···Br 149°)", "H9": "1 N at 1.05 Å, facing 1 Br at 2.22 Å (N–H···Br 165°)", "N": "2 H at 1.04 and 1.05 Å (107° apart) and 2 C at 1.48 and 1.49 Å (C–N–C 113°)", "Br1": "1 C at 1.97 Å", "Br2": "1 H at 2.22 Å"}, "lowest_mixture_of_other_formulas": [{"formula": "NH4Br", "space_group": "P-43m", "share_of_atoms": 0.4, "formation_energy_eV_per_atom": -0.6, "structure_is_from": "the Materials Project"}, {"formula": "CH4", "space_group": "I-43m", "share_of_atoms": 0.333, "formation_energy_eV_per_atom": -0.258, "structure_is_from": "the Materials Project"}, {"formula": "HBr", "space_group": "Cmc2_1", "share_of_atoms": 0.133, "formation_energy_eV_per_atom": -0.264, "structure_is_from": "the Materials Project"}, {"formula": "C", "share_of_atoms": 0.133}], "energy_above_that_mixture_meV_per_atom": 92}, "measured": ["Measured at 296 K: a = 5.207 Å, b = 9.519 Å, c = 14.530 Å and β = 101.02° (Journal of the American Chemical Society, 2003; COD 4114086). The relaxed volume is 6.7% smaller. In the measured cell, the relaxed fractional coordinates put the farthest atom 0.57 Å from its measured place.", "Measured: volume 11.78 Å³/atom (296 K, diffraction)."], "structure": {"cell": {"a": 5.43, "b": 8.609, "c": 14.648, "beta": 105.66}, "sites": [["C", "4e", 0.0016, 0.184, 0.3934], ["C", "4e", 0.0294, 0.5906, 0.2692], ["C", "4e", 0.1462, 0.7405, 0.04], ["H", "4e", -0.016, 0.2639, 0.5292], ["H", "4e", 0.0895, -0.0083, 0.2612], ["H", "4e", 0.0924, 0.1849, 0.2188], ["H", "4e", 0.139, 0.2296, 0.8832], ["H", "4e", 0.1079, 0.0791, 0.4224], ["H", "4e", 0.1673, 0.5604, 0.3356], ["H", "4e", 0.2964, 0.6609, 0.0337], ["H", "4e", 0.2888, 0.734, 0.2314], ["H", "4e", 0.2891, 0.5522, 0.19], ["N", "4e", 0.1704, 0.6424, 0.2009], ["Br", "4e", 0.3161, 0.5608, 0.5834], ["Br", "4e", 0.4597, 0.1454, 0.6315]], "relaxed_in": "r²SCAN+rVV10", "before_relaxation": {"source": "a measured one from the Crystallography Open Database", "space_group": "P2_1/c", "cell": {"a": 5.207, "b": 9.519, "c": 14.53, "beta": 101.02}, "sites": [["C", "4e", 0.0152, 0.1791, 0.3772], ["C", "4e", 0.0486, 0.5983, 0.285], ["C", "4e", 0.1086, 0.7148, 0.0417], ["H", "4e", 0.0227, 0.2256, 0.5131], ["H", "4e", 0.0545, 0.0175, 0.2345], ["H", "4e", 0.0603, 0.1712, 0.1995], ["H", "4e", 0.1121, 0.2411, 0.8643], ["H", "4e", 0.1307, 0.102, 0.3937], ["H", "4e", 0.1779, 0.5758, 0.3385], ["H", "4e", 0.2214, 0.6396, 0.0328], ["H", "4e", 0.2808, 0.7247, 0.2289], ["H", "4e", 0.2866, 0.571, 0.1939], ["N", "4e", 0.1773, 0.6443, 0.2084], ["Br", "4e", 0.3144, 0.6124, 0.564], ["Br", "4e", 0.4707, 0.1288, 0.6476]]}}, "notes_on_the_results": {"notes": ["The crystal's relaxation moved far from the starting structure.", "Its volume ends 7% smaller and its cell's b ends 10% shorter than in the measured structure from which it began. The calculation leaves out thermal and zero-point expansion.", "The strongest bonds, judged by their lengths, form separate C₃H₉NBr groups and single Br atoms, and the shortest contact between those is H–Br at 2.22 Å. Between atoms other than H it is N–Br at 3.24 Å.", "Started from a learned potential's guess instead, DFT ends with 48 of the 60 atoms over 0.15 Å from the places that are given, by up to 0.63 Å for H, in a cell that is strained by up to 9%. That is 42 meV higher for all 60 atoms together, though on another k-mesh.", "No moments survive from a start with parallel spins.", "The band gap is direct, at Γ."]}, "run_times": {"relaxation_and_ground_state": ["The learned potential PET-MAD, first guess at the structure, which DFT may not use (60 atoms): 39 s on 4 vCPUs (AMD EPYC).", "r²SCAN+rVV10 single point, 2 runs (60 atoms, 16 k-points, spin-polarised): 10 to 11 s each on 16 vCPUs (AMD EPYC).", "r²SCAN+rVV10 relaxation, 6 runs (60 atoms): from 18 s (16 k-points, 2 steps) to 65 s (16 k-points, 14 steps) on 16 vCPUs (Intel Xeon), summing to 3.6 min.", "r²SCAN+rVV10 single point with band energies, 2 runs (60 atoms, 16 k-points): 12 s (bands at 66 k-points) and 17 s (bands at 26 k-points) on 16 vCPUs.", "Together these used 74 vCPU-minutes."]}}